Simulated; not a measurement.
{"series": "Capture at the levels of Hf_Al–O_N in wurtzite AlN", "what_changes": "the charge", "about": "These values are gathered from the members' own records, and the series may have further members that aren't given here. A pair of members is compared in the methods that have both. The methods disagree on it if two put it in opposite orders, each by more than any stated margin, and it's otherwise too close to tell if one is within that margin. Signs are counted likewise. A percentage is null where the mean size is within the margin. Agreement between methods doesn't show that they're right.", "quantities": [{"quantity": "the level above the valence band, in eV", "methods_and_checks": ["DFT, in supercells of 120 to 224 sites, with the screened hybrid HSE06, r²SCAN with 1/ε∞ of exact exchange (DD-r²SCAN), the middle-range hybrid HISS and plain r²SCAN. Each has its own band edges and its own curves, along the line between the two charges' minima. A small v is a vacancy. HSE06's levels passed their lab check, missing 55 measured ones, mostly in Si, Ge and GaN, by 0.13 eV on average (10% of the gap), while HISS's and r²SCAN's failed it. HSE06's differences within a host missed by 0.14 eV, nearly their own mean size, its only three in oxides were about 0.4 eV too shallow, and no gate oxide or silicon nitride was checked."], "members": [{"member": "(+2/+1)", "note": "Its own record has further notes.", "HSE06": 4.01, "DD-r²SCAN": 4.47, "HISS": 4.52, "r²SCAN": 3.41}, {"member": "(+1/0)", "note": "Its own record has further notes. In Hf_Al–O_N(0), O has left its site.", "HSE06": 4.14, "DD-r²SCAN": 4.73, "HISS": 4.73, "r²SCAN": 3.64}, {"member": "(0/-1)", "note": "Its own record has further notes. In Hf_Al–O_N(0), O has left its site. In Hf_Al–O_N(-1), O has left its site.", "HSE06": 4.85, "DD-r²SCAN": 5.35, "HISS": 5.41, "r²SCAN": 4.25}], "agreement": {"margin": 0.03, "all methods": {"on_each_member's_sign": {"agree": 3, "disagree": 0}, "on_each_pair's_order": {"agree": 3, "disagree": 0}}, "DD-r²SCAN against HSE06": {"on_each_member's_sign": {"agree": 3, "disagree": 0}, "on_each_pair's_order": {"agree": 3, "disagree": 0}, "mean_difference": 0.517, "mean_absolute_difference_as_percent_of_the_mean_size": 11.9, "mean_absolute_difference_in_changes_between_members_as_percent_of_their_mean_size": 15.5}, "HISS against HSE06": {"on_each_member's_sign": {"agree": 3, "disagree": 0}, "on_each_pair's_order": {"agree": 3, "disagree": 0}, "mean_difference": 0.553, "mean_absolute_difference_as_percent_of_the_mean_size": 12.8, "mean_absolute_difference_in_changes_between_members_as_percent_of_their_mean_size": 9.5}, "r²SCAN against HSE06": {"on_each_member's_sign": {"agree": 3, "disagree": 0}, "on_each_pair's_order": {"agree": 3, "disagree": 0}, "mean_difference": -0.567, "mean_absolute_difference_as_percent_of_the_mean_size": 13.1, "mean_absolute_difference_in_changes_between_members_as_percent_of_their_mean_size": 11.9}}}, {"quantity": "the mean of the two charges' relaxation energies, in eV", "methods_and_checks": ["DFT, in supercells of 120 to 224 sites, with the screened hybrid HSE06, r²SCAN with 1/ε∞ of exact exchange (DD-r²SCAN), the middle-range hybrid HISS and plain r²SCAN. Each has its own band edges and its own curves, along the line between the two charges' minima. A small v is a vacancy. These missed their lab check: 20 in HSE06, mostly in GaN, were too large by 0.17 eV on average (53% of their mean), as an offset and not a factor, though changes within a host were good to 28%."], "members": [{"member": "(+2/+1)", "note": "Its own record has further notes.", "HSE06": 1.06, "DD-r²SCAN": 1.15, "HISS": 1.14, "r²SCAN": 1.09}, {"member": "(+1/0)", "note": "Its own record has further notes. In Hf_Al–O_N(0), O has left its site.", "HSE06": 1.44, "DD-r²SCAN": 1.5, "HISS": 1.57, "r²SCAN": 1.38}, {"member": "(0/-1)", "note": "Its own record has further notes. In Hf_Al–O_N(0), O has left its site. In Hf_Al–O_N(-1), O has left its site.", "HSE06": 0.71, "DD-r²SCAN": 0.75, "HISS": 0.76, "r²SCAN": 0.7}], "agreement": {"margin": 0.03, "all methods": {"on_each_member's_sign": {"agree": 3, "disagree": 0}, "on_each_pair's_order": {"agree": 3, "disagree": 0}}, "DD-r²SCAN against HSE06": {"on_each_member's_sign": {"agree": 3, "disagree": 0}, "on_each_pair's_order": {"agree": 3, "disagree": 0}, "mean_difference": 0.0633, "mean_absolute_difference_as_percent_of_the_mean_size": 5.9, "mean_absolute_difference_in_changes_between_members_as_percent_of_their_mean_size": 6.8}, "HISS against HSE06": {"on_each_member's_sign": {"agree": 3, "disagree": 0}, "on_each_pair's_order": {"agree": 3, "disagree": 0}, "mean_difference": 0.0867, "mean_absolute_difference_as_percent_of_the_mean_size": 8.1, "mean_absolute_difference_in_changes_between_members_as_percent_of_their_mean_size": 11.0}, "r²SCAN against HSE06": {"on_each_member's_sign": {"agree": 3, "disagree": 0}, "on_each_pair's_order": {"agree": 3, "disagree": 0}, "mean_difference": -0.0133, "mean_absolute_difference_as_percent_of_the_mean_size": 3.1, "mean_absolute_difference_in_changes_between_members_as_percent_of_their_mean_size": 12.3}}}, {"quantity": "the classical barrier to capturing an electron, in eV, where the level is in the gap and the curves give one under 2.5", "methods_and_checks": ["DFT, in supercells of 120 to 224 sites, with the screened hybrid HSE06, r²SCAN with 1/ε∞ of exact exchange (DD-r²SCAN), the middle-range hybrid HISS and plain r²SCAN. Each has its own band edges and its own curves, along the line between the two charges' minima. A small v is a vacancy. These missed their lab check: half of 16 in HSE06 were 0.12 to 2.3 eV where the measured activation energy is under 0.09, so a high one doesn't show that the real capture is slow."], "members": [{"member": "(+2/+1)", "note": "Its own record has further notes. HSE06's is not found, as the level stops moving. r²SCAN's rests on an extended curve.", "r²SCAN": 0.07}, {"member": "(+1/0)", "note": "Its own record has further notes. In Hf_Al–O_N(0), O has left its site.", "HSE06": 0.0, "r²SCAN": 0.01}, {"member": "(0/-1)", "note": "Its own record has further notes. In Hf_Al–O_N(0), O has left its site. In Hf_Al–O_N(-1), O has left its site.", "HSE06": 0.0, "HISS": 0.07, "r²SCAN": 0.0}]}]}